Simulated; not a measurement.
{"formula": "Dy6Cu16Al7", "space_group": "Fm-3m", "property": "magnetic ground state among collinear orders", "method": {"name": "r²SCAN", "program": "our DFT code", "known_error": "On metals with no moment on V to Ni or in an f shell in our tests, it told rightly whether a magnet has a net moment or is an antiferromagnet in 4 of 7, gave moments to 7 of 18 that have no magnetic order, and made weak magnets' moments several times too large. Its competing phases and elements may have used any of our builds. Put on one zero, their energies agreed within 0.13 meV per atom in nine of ten, but about one magnetic run in fifty ended in another state."}, "notes": ["The polarisation is averaged over about 0.1 eV.", "Dy is calculated as trivalent, with its 4f electrons held in the core, so their moment and levels are left out. Its PAW file is pslibrary's, regenerated with an added f projector that was set by agreement with VASP.", "This is the lowest state found from seven collinear starts."], "caution": "Some of these results are doubtful; see the notes after them.", "values": {"magnetic_order_without_4f_moments": "ferromagnetic", "kind_of_order_is_decided_in_this_method": false, "net_moment_without_4f_moments_μB_per_formula_unit": 0.67, "magnetisation_without_4f_moments_T": 0.017, "spin_polarisation_at_fermi_level_percent_without_4f_moments": 5}, "structure": {"cell": {"a": 12.24}, "sites": [["Dy", "24e", 0.2838, 0, 0], ["Cu", "32f", 0.1225, 0.1225, 0.1225], ["Cu", "32f", 0.3262, 0.3262, 0.3262], ["Al", "4a", 0, 0, 0], ["Al", "24d", 0, 0.25, 0.25]], "relaxed_in": "r²SCAN", "starting_structure": "a calculated one from the Materials Project"}, "ground_state": {"method": "r²SCAN", "program": "our DFT code", "energy_above_hull_meV_per_atom": 0}, "notes_on_the_results": {"notes": ["Its moments are too faint for the states to be ranked, so the kind of order isn't decided.", "Its only moments lie outside the 4f shells of Dy. The real crystal's order would be set by the 4f moments, which are left out.", "The moment lies between the atoms. DFT often gives a metal weak moments, outside its 4f shells, that the real one lacks, so this one's may not be real. In the real crystal, ordered 4f spins can induce such weak moments, and set their order."]}}